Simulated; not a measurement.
{"material": "Pm-3m ScPd₃(111) on Pm-3m ScAl₃(111)", "family": "joints between two conductors", "design": {"substrate": "ScAl3", "film": "ScPd3", "fit": 1}, "method": "One abrupt interface between two stoichiometric slabs in vacuum, at 0 K, with the film strained to the substrate. Indices are on the axes of each space group's standard setting. Each crystal was relaxed beforehand in r²SCAN+rVV10 in VASP. The learned potential PET-MAD ranked its faces and endings, and with D3 chose the arrangement, and but for magnetic metals and some other magnets set the film's thinning and inner displacements and each slab's far face, which DFT holds as they are. r²SCAN+rVV10 in our DFT code (PAW, 480 eV, dipole correction) relaxed up to 6 Å on each side of the interface, and the same atoms of each slab alone, for up to three pairs of endings. The values are those of the pair with the highest work of separation less the cost of its two cuts, which is the potential's less what the bare slabs gain in DFT.", "check_against_measurements": {"summary": "The works were compared with published values for 30 pairs. The 6 pairs of solid elements, whose values rest on estimated surface energies, were 0.27 J/m² off (root mean square), but the 24 of a metal on a carbide, nitride or boride, mostly measured as liquid drops and then raised by 28% (the median by which the solid metals' calculated surface energies exceed their liquids' measured surface tensions), were 1.3 J/m² too high on average, and their differences hardly beat predicting none (1.15 against 1.26 J/m²). The work functions of 41 faces, nearly all of elements, were 0.31 eV off, and 0.11 eV too low on average. Works between other compounds, and the distance, are unchecked. About a fifth of the library was added after this comparison: most of its magnets, ordered alloys and semimetals, every crystal of over 24 atoms, and those with Pr, Nd or a noble gas.", "properties": {"work of separation": {"bar": "missed, with an error in a change of 1.18 J/m², against a bar of 0.45 and 1.44 for predicting no change", "least_change_taken_as_resolved": "1.45 J/m²"}, "contact potential": {"bar": "missed, with an error in a change of 0.41 eV, against a bar of 0.30 and 0.82 for predicting no change", "least_change_taken_as_resolved": "0.45 eV"}}}, "warnings": ["Nothing tests how far the two crystals would react in time, or whether this interface could be grown. Other faces, endings or oxygen contents can give very different values."], "substrate": {"formula": "ScAl3", "space_group": "Pm-3m", "lattice_lengths_A": [4.079, 4.079, 4.079], "face": "(111)", "cells_in_the_ending": 1, "outer_planes_before_relaxing": "ScAl₃, ScAl₃ at 2.4 Å", "on_the_relaxed_bare_face": "each element's outermost atom lies at a depth of 0.0 Å for Al and 0.2 Å for Sc", "bare_work_function_eV": 4.36}, "film": {"formula": "ScPd3", "space_group": "Pm-3m", "lattice_lengths_A": [3.966, 3.966, 3.966], "face": "(111)", "cells_in_the_ending": 1, "outer_planes_before_relaxing": "ScPd₃, ScPd₃ at 2.3 Å", "on_the_relaxed_bare_face": "each element's outermost atom lies at a depth of 0.0 Å for Pd and 0.1 Å for Sc", "note": "The lattice lengths are the unstrained crystal's, and the bare levels the strained film's.", "bare_work_function_eV": 4.46}, "fit": "1 cell of ScPd₃(111) on 1 of ScAl₃(111), with [1-10] along [10-1], in 28.8 Å² and 44 atoms; the film is strained by +2.9% and +2.9% in the plane and −1.9% along its normal", "values": {"work_of_separation_J_per_m2": 3.7, "shortest_distance_across_A": 2.66, "contact_potential_eV": 0.1}, "standard_errors": {}, "definitions": {"work_of_separation_J_per_m2": "The energy to part the interface into two relaxed slabs, with the film still strained.", "shortest_distance_across_A": "The shortest distance between an atom of the substrate and one of the film.", "contact_potential_eV": "The film's work function less the substrate's, on the bare faces that join."}, "search": ["the learned potential PET-MAD, with D3's dispersion, relaxed 32 placings, and has a work of separation of 3.80 J/m² for this one", "ScAl₃ ends, before relaxing and in one cell of its face, in ScAl₃, ScAl₃ at 2.4 Å", "ScPd₃ ends, before relaxing and in one cell of its face, in ScPd₃, ScPd₃ at 2.3 Å"], "other_endings": [], "bonding": "shortest distance across 2.66 Å (Pd–Al, the film's atom first); contacts within 1.17 times their covalent radii and 0.7 Å of both atoms' shortest: Pd–Al 20.8 per nm² at 2.66–2.67 Å, Pd–Sc 10.4 per nm² at 2.71–2.72 Å, Sc–Al 10.4 per nm² at 2.93–2.94 Å", "structure": {"cell_A": [[5.769, 0.0, 0.0], [-2.885, 4.996, 0.0], [0.0, 0.0, 36.0]], "symbols": "Sc Al Al Al Sc Al Al Al Sc Al Al Al Sc Al Al Al Sc Al Al Al Sc Pd Pd Pd Sc Pd Pd Pd Sc Pd Pd Pd Sc Pd Pd Pd Sc Pd Pd Pd Sc Pd Pd Pd", "substrate_atoms": 20, "positions_from_the_learned_potential_A": [[-0.0, 3.33, 6.66], [4.31, 0.85, 6.58], [2.88, 3.31, 6.58], [1.46, 0.85, 6.58], [5.77, 0.0, 9.04], [1.45, 2.49, 8.98], [2.88, 0.01, 8.98], [4.31, 2.49, 8.98], [2.88, 1.67, 11.36], [-1.44, 4.16, 11.36], [-0.0, 1.67, 11.36], [1.44, 4.16, 11.36], [-0.0, 3.33, 13.68], [4.33, 0.83, 13.72], [2.89, 3.33, 13.72], [1.45, 0.83, 13.72], [2.88, 5.0, 16.05], [1.44, 2.5, 16.08], [0.0, 4.99, 16.08], [-1.44, 2.5, 16.08], [-0.01, 3.33, 29.31], [1.4, 0.81, 29.42], [4.34, 0.82, 29.42], [2.87, 3.36, 29.42], [2.87, 4.99, 27.25], [4.31, 2.5, 27.21], [1.44, 2.49, 27.21], [2.87, 0.0, 27.21], [2.88, 1.66, 24.98], [1.44, 4.16, 24.98], [-1.45, 4.16, 24.98], [-0.01, 1.66, 24.98], [-0.01, 3.33, 22.73], [1.44, 0.83, 22.73], [4.32, 0.83, 22.73], [2.88, 3.33, 22.73], [2.89, 4.99, 20.49], [-1.43, 2.5, 20.5], [1.42, 2.5, 20.5], [-0.0, 4.97, 20.5], [2.88, 1.66, 18.48], [1.39, 4.13, 18.17], [-1.4, 4.13, 18.17], [-0.0, 1.72, 18.17]], "relaxed_positions_A": [[-0.0, 3.33, 6.66], [4.31, 0.85, 6.58], [2.88, 3.31, 6.58], [1.46, 0.85, 6.58], [5.77, 0.0, 9.04], [1.45, 2.49, 8.98], [2.88, 0.01, 8.98], [4.31, 2.49, 8.98], [2.88, 1.67, 11.36], [-1.44, 4.16, 11.36], [0.0, 1.67, 11.36], [1.44, 4.16, 11.36], [0.01, 3.33, 13.69], [4.32, 0.83, 13.73], [2.89, 3.32, 13.73], [1.45, 0.83, 13.73], [2.9, 4.99, 16.08], [1.45, 2.49, 16.08], [0.01, 4.98, 16.09], [-1.43, 2.49, 16.09], [-0.01, 3.33, 29.33], [1.41, 0.82, 29.44], [4.34, 0.82, 29.44], [2.87, 3.36, 29.44], [2.87, 4.99, 27.27], [4.32, 2.5, 27.22], [1.44, 2.5, 27.22], [2.88, 0.0, 27.22], [2.88, 1.66, 24.99], [1.44, 4.16, 24.99], [-1.45, 4.16, 24.99], [-0.01, 1.66, 24.99], [-0.01, 3.33, 22.75], [1.44, 0.83, 22.75], [4.32, 0.83, 22.75], [2.88, 3.33, 22.75], [2.89, 4.99, 20.52], [-1.42, 2.5, 20.51], [1.42, 2.51, 20.5], [0.0, 4.97, 20.5], [2.88, 1.66, 18.5], [1.4, 4.14, 18.18], [-1.4, 4.13, 18.19], [-0.0, 1.71, 18.19]], "largest_force_eV_per_A": 0.012}, "run_times": ["structure search with the learned potential PET-MAD and D3 (44 atoms): 93 s on 16 vCPUs (AMD EPYC).", "r²SCAN+rVV10 relaxation of a slab in our DFT code, 3 runs (20 to 44 atoms): 28 to 64 s each on 16 vCPUs (AMD EPYC, Intel Xeon).", "r²SCAN+rVV10 single point of a slab in our DFT code, 3 runs (20 to 44 atoms): 11 to 43 s each on 16 vCPUs (AMD EPYC, Intel Xeon)."]}